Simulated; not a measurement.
{"material": "Ti₂In₅ on 6H-SiC(0001)", "family": "contacts to silicon carbide", "design": {"semiconductor": "6H-SiC", "face": "(0001)", "contact": "Ti2In5"}, "name": "Ti₂In₅ on 6H-SiC(0001)", "semiconductor": "6H-SiC", "semiconductor_face": "(0001)", "contact": "Ti2In5", "contact_structure": "relaxed from COD 7222709", "contact_space_group": "P4/mbm", "spin": "none, so any magnetic order is left out", "terminating_element": null, "segregated_element": null, "method": "Periodic cells of alternating semiconductor and contact, each with two interfaces and its own orientation of the contact, which takes the strain. The learned potential PET-MAD chose each cell's endings and arrangement. Our DFT code then relaxed all but the semiconductor's middle in r²SCAN (PAW, 480 eV). A barrier joins r²SCAN's Fermi level to the bulk's HSE06 band edges through the electrostatic potential in that middle, with spin–orbit coupling in the valence edge. It is the named face's, and the interface energy is the mean of that face's and the opposite one's. The interface energy is against the bulk semiconductor and the strained contact, whose strain energy is the learned potential's, at the chemical potentials given, which are in the middle of any range that is left free, and against the pure element for any added atoms. That with no reservoir has each cell at the potentials that favour it least, of those that the two crystals allow. A relaxation has settled once its forces are under 0.12 eV/Å and the next step promises under 0.03 eV, or once they are under 0.35 eV/Å and two steps have gained under 0.03 eV.", "check_against_measurements": {"summary": "This method failed its comparison with measurements on such contacts. Against 8 published barriers of cleanly laid or reacted contacts on bare 6H-SiC, it was 0.39 eV off (root mean square), and 0.18 eV too high on average. Seven more, on oxygen-covered 3C-SiC, were 0.71 eV too low. Over all 15, the difference between two contacts was 0.51 eV off, which is worse than the 0.41 eV of predicting none, and had the right sign in only 12 of 23 pairs that differ by 0.2 eV or more. Most compounds, and interface energies, are unchecked. The calculated gaps are 0.11 to 0.14 eV under the measured ones in Hara's thesis (Kyoto University). So these values are this method's, and aren't known to be a real contact's.", "properties": {}}, "notes": ["with one cell, the barrier is that of the arrangement found, and another search could give a different one", "on this polar face the barrier is rough, as the potential's slope in the semiconductor's middle is followed in a straight line to the face", "every interface is clean and at 0 K; the search lets the outer 3 to 4 Å of each crystal mix, which for a reactive metal can take up most or all of the contact, as that may be only 11 Å thick", "the search is short and can miss the lowest arrangement, and the barriers have no image lowering or band bending", "the k-mesh is shifted to leave out the zone's centre, so states at a band's very edge aren't sampled; a negative barrier means that the Fermi level lies in the band, and its size is rough", "VASP supplied the band edges' small steps from the k-mesh to the true extrema, and the spin–orbit shift", "the search could add or remove outer atoms, so the element that meets the contact needn't be the one that usually ends this face"], "electron_barrier_eV": 1.15, "hole_barrier_eV": 1.76, "hse06_band_gap_eV": 2.91, "interface_energy_J_per_m2": 1.47, "interface_energy_with_no_reservoir_J_per_m2": 1.47, "values_are": "means over the cells", "cells_without_a_result": 0, "barrier_standard_error_eV": 0.27, "barrier_standard_error_is": "from the 0.27 eV by which such a contact's cells usually scatter", "chemical_potentials_against_the_elements_eV": {"Si": -0.36, "C": -0.36, "Ti": -0.43, "In": -0.17}, "cells": [{"contact_face": "(100)", "contact_strains_percent": [6.2, 3.0], "area_angstrom2": 65.6, "formula": "C72In30Si72Ti12", "electron_barrier_eV": 1.15, "hole_barrier_eV": 1.76, "interface_energy_J_per_m2": 1.47, "rough_electron_barrier_at_the_opposite_face_eV": 1.4, "k_mesh": [4, 4, 1], "largest_force_eV_per_angstrom": 0.089, "relaxation_settled": true, "thickest_mixed_layer_angstrom": 0.0, "contact_atoms": 42, "contact_atoms_over_3.6_angstrom_from_the_semiconductors": 26, "structure_from_the_learned_potential": {"lattice_angstrom": [[6.153, 0.0, 0.0], [0.0, 10.658, 0.0], [-1.536, 0.933, 37.174]], "species": ["In", "In", "In", "In", "In", "In", "In", "In", "Ti", "Ti", "C", "C", "C", "C", "C", "C", "C", "C", "Si", "Si", "Si", "Si", "Si", "Si", "Si", "Si", "C", "C", "C", "C", "C", "C", "C", "C", "Si", "Si", "Si", "Si", "Si", "Si", "Si", "Si", "C", "C", "C", "C", "C", "C", "C", "C", "Si", "Si", "Si", "Si", "Si", "Si", "Si", "Si", "C", "C", "C", "C", "C", "C", "C", "C", "Si", "Si", "Si", "Si", "Si", "Si", "Si", "Si", "C", "C", "C", "C", "C", "C", "C", "C", "Si", "Si", "Si", "Si", "Si", "Si", "Si", "Si", "C", "C", "C", "C", "C", "C", "C", "C", "Si", "Si", "Si", "Si", "Si", "Si", "Si", "Si", "C", "C", "C", "C", "C", "C", "C", "C", "Si", "Si", "Si", "Si", "Si", "Si", "Si", "Si", "C", "C", "C", "C", "C", "C", "C", "C", "Si", "Si", "Si", "Si", "Si", "Si", "Si", "Si", "C", "C", "C", "C", "C", "C", "C", "C", "Si", "Si", "Si", "Si", "Si", "Si", "Si", "Si", "Ti", "Ti", "In", "In", "In", "In", "In", "In", "In", "In", "Ti", "Ti", "In", "In", "In", "In", "Ti", "Ti", "In", "In", "In", "In", "In", "In", "Ti", "Ti", "In", "In", "In", "In", "Ti", "Ti"], "cartesian_positions_angstrom": [[3.084, 3.856, -14.212], [0.007, 3.856, -14.212], [3.073, 0.927, -13.532], [-0.003, 0.927, -13.532], [-0.006, 8.738, -12.729], [3.071, 8.738, -12.729], [1.537, 5.992, -12.571], [4.613, 5.992, -12.571], [4.613, 2.599, -11.698], [1.536, 2.599, -11.698], [6.152, 8.897, -10.429], [3.076, 8.899, -10.429], [-0.001, 3.502, -10.401], [3.076, 3.502, -10.401], [4.615, 0.955, -10.378], [1.538, 0.955, -10.378], [1.538, 6.217, -10.329], [4.614, 6.217, -10.329], [4.614, 9.794, -9.871], [1.537, 9.794, -9.871], [3.075, 7.126, -9.796], [6.152, 7.125, -9.795], [1.538, 4.473, -9.752], [4.615, 4.473, -9.752], [-0.001, 1.728, -9.668], [3.076, 1.729, -9.668], [4.614, 9.773, -7.919], [1.538, 9.773, -7.919], [3.076, 7.111, -7.883], [-0.001, 7.111, -7.883], [1.537, 4.428, -7.866], [4.614, 4.428, -7.866], [-0.001, 1.774, -7.809], [3.075, 1.774, -7.809], [1.537, 8.001, -7.262], [4.614, 8.001, -7.262], [3.076, 10.632, -7.246], [-0.001, 10.632, -7.247], [-0.001, 5.34, -7.245], [3.075, 5.34, -7.245], [1.537, 2.666, -7.205], [4.614, 2.666, -7.205], [-0.001, -0.007, -5.349], [3.076, -0.008, -5.348], [1.537, 2.666, -5.327], [-0.001, 5.33, -5.349], [4.614, 2.666, -5.327], [3.076, 5.33, -5.349], [1.537, 7.996, -5.356], [4.614, 7.996, -5.356], [4.614, 9.765, -4.722], [1.537, 9.765, -4.722], [6.152, 1.77, -4.717], [4.614, 4.445, -4.718], [3.076, 1.77, -4.717], [1.538, 4.445, -4.718], [6.152, 7.111, -4.728], [3.076, 7.11, -4.728], [4.615, 9.77, -2.831], [1.538, 9.77, -2.831], [6.153, 1.776, -2.831], [4.615, 4.441, -2.831], [3.077, 1.776, -2.831], [1.538, 4.441, -2.831], [6.153, 7.105, -2.831], [3.077, 7.105, -2.831], [3.077, 8.882, -2.204], [6.153, 8.882, -2.204], [4.615, 0.888, -2.204], [3.077, 3.553, -2.204], [1.538, 0.888, -2.204], [6.153, 3.553, -2.204], [4.615, 6.217, -2.204], [1.538, 6.217, -2.204], [3.077, 8.882, -0.317], [6.153, 8.882, -0.317], [4.615, 0.888, -0.317], [3.077, 3.553, -0.317], [1.538, 0.888, -0.317], [6.153, 3.553, -0.317], [4.615, 6.217, -0.317], [1.538, 6.217, -0.317], [0.0, 0.0, 0.314], [3.077, 0.0, 0.314], [1.538, 2.664, 0.314], [0.0, 5.329, 0.314], [4.615, 2.664, 0.314], [3.077, 5.329, 0.314], [1.538, 7.993, 0.314], [4.615, 7.993, 0.314], [0.0, 0.0, 2.206], [3.077, 0.0, 2.206], [1.538, 2.664, 2.206], [0.0, 5.329, 2.206], [4.615, 2.664, 2.206], [3.077, 5.329, 2.206], [1.538, 7.993, 2.206], [4.615, 7.993, 2.206], [3.077, 8.882, 2.831], [6.153, 8.882, 2.831], [4.615, 0.888, 2.831], [3.077, 3.553, 2.831], [1.538, 0.888, 2.831], [6.153, 3.553, 2.831], [4.615, 6.217, 2.831], [1.538, 6.217, 2.831], [3.077, 8.885, 4.721], [6.153, 8.884, 4.721], [4.615, 0.893, 4.727], [3.076, 3.553, 4.726], [1.538, 0.893, 4.727], [6.153, 3.552, 4.726], [4.615, 6.214, 4.716], [1.538, 6.213, 4.716], [4.615, 9.776, 5.345], [1.538, 9.776, 5.345], [6.153, 1.779, 5.359], [4.615, 4.439, 5.35], [3.076, 1.779, 5.359], [1.538, 4.439, 5.351], [6.153, 7.102, 5.332], [3.076, 7.102, 5.331], [-0.0, 7.098, 7.214], [3.077, 7.099, 7.214], [4.615, 9.778, 7.239], [1.539, 9.777, 7.24], [4.614, 4.439, 7.247], [1.538, 4.439, 7.247], [-0.0, 1.781, 7.262], [3.077, 1.782, 7.261], [1.538, 7.989, 7.824], [4.615, 7.99, 7.824], [-0.0, 5.328, 7.866], [3.076, 5.328, 7.866], [3.077, 0.006, 7.876], [0.0, 0.005, 7.876], [4.615, 2.669, 7.9], [1.538, 2.669, 7.9], [4.613, 7.975, 9.704], [1.536, 7.975, 9.704], [-0.002, 5.333, 9.77], [3.075, 5.333, 9.77], [3.075, 10.651, 9.775], [-0.001, 10.651, 9.775], [4.613, 2.676, 9.811], [1.536, 2.676, 9.811], [3.075, 7.115, 10.33], [-0.002, 7.115, 10.33], [1.538, 9.727, 10.355], [4.614, 9.727, 10.355], [1.537, 4.462, 10.43], [4.614, 4.462, 10.43], [3.075, 1.786, 10.461], [-0.002, 1.785, 10.461], [3.08, 10.578, 12.234], [0.004, 10.578, 12.234], [3.086, 7.488, 12.938], [0.009, 7.488, 12.938], [1.551, 4.697, 13.12], [4.627, 4.696, 13.12], [1.544, 1.818, 13.766], [4.62, 1.818, 13.766], [1.546, 9.541, 14.658], [4.623, 9.541, 14.658], [0.01, 3.679, 15.564], [3.087, 3.679, 15.564], [1.543, 6.439, 15.795], [4.62, 6.439, 15.795], [1.557, 1.22, 16.832], [4.634, 1.22, 16.832], [0.006, 9.106, 17.149], [3.083, 9.106, 17.149], [1.548, 4.117, 18.079], [4.624, 4.117, 18.079], [1.554, 7.162, 18.761], [4.63, 7.162, 18.761], [1.539, 10.243, 19.467], [4.616, 10.243, 19.467], [0.012, 5.253, 20.43], [3.089, 5.253, 20.43], [1.574, 2.475, 20.671], [4.65, 2.475, 20.671], [1.544, 7.888, 21.694], [4.621, 7.888, 21.694], [0.004, 10.616, 21.991], [3.081, 10.616, 21.991]]}, "structure_relaxed_in_r2scan": {"lattice_angstrom": [[6.153, 0.0, 0.0], [0.0, 10.658, 0.0], [-1.528, 0.97, 37.057]], "species": ["In", "In", "In", "In", "In", "In", "In", "In", "Ti", "Ti", "C", "C", "C", "C", "C", "C", "C", "C", "Si", "Si", "Si", "Si", "Si", "Si", "Si", "Si", "C", "C", "C", "C", "C", "C", "C", "C", "Si", "Si", "Si", "Si", "Si", "Si", "Si", "Si", "C", "C", "C", "C", "C", "C", "C", "C", "Si", "Si", "Si", "Si", "Si", "Si", "Si", "Si", "C", "C", "C", "C", "C", "C", "C", "C", "Si", "Si", "Si", "Si", "Si", "Si", "Si", "Si", "C", "C", "C", "C", "C", "C", "C", "C", "Si", "Si", "Si", "Si", "Si", "Si", "Si", "Si", "C", "C", "C", "C", "C", "C", "C", "C", "Si", "Si", "Si", "Si", "Si", "Si", "Si", "Si", "C", "C", "C", "C", "C", "C", "C", "C", "Si", "Si", "Si", "Si", "Si", "Si", "Si", "Si", "C", "C", "C", "C", "C", "C", "C", "C", "Si", "Si", "Si", "Si", "Si", "Si", "Si", "Si", "C", "C", "C", "C", "C", "C", "C", "C", "Si", "Si", "Si", "Si", "Si", "Si", "Si", "Si", "Ti", "Ti", "In", "In", "In", "In", "In", "In", "In", "In", "Ti", "Ti", "In", "In", "In", "In", "Ti", "Ti", "In", "In", "In", "In", "In", "In", "Ti", "Ti", "In", "In", "In", "In", "Ti", "Ti"], "cartesian_positions_angstrom": [[3.077, 3.911, -14.153], [0.0, 3.911, -14.153], [3.077, 0.963, -13.53], [0.001, 0.963, -13.53], [-0.002, 8.793, -12.709], [3.075, 8.792, -12.709], [1.538, 6.031, -12.595], [4.615, 6.031, -12.595], [4.615, 2.579, -11.654], [1.538, 2.579, -11.654], [6.153, 8.884, -10.438], [3.076, 8.884, -10.438], [-0.001, 3.506, -10.379], [3.076, 3.506, -10.379], [4.614, 0.933, -10.364], [1.538, 0.933, -10.364], [1.538, 6.204, -10.359], [4.614, 6.204, -10.359], [4.614, 9.773, -9.859], [1.538, 9.773, -9.859], [3.076, 7.114, -9.808], [6.153, 7.114, -9.808], [1.538, 4.471, -9.751], [4.614, 4.471, -9.751], [-0.001, 1.718, -9.66], [3.076, 1.718, -9.66], [4.614, 9.77, -7.918], [1.538, 9.77, -7.918], [3.076, 7.106, -7.896], [-0.001, 7.107, -7.896], [1.538, 4.428, -7.866], [4.614, 4.428, -7.866], [-0.0, 1.776, -7.807], [3.076, 1.775, -7.807], [1.538, 7.997, -7.27], [4.614, 7.997, -7.27], [3.076, 10.633, -7.247], [-0.0, 10.633, -7.247], [-0.001, 5.339, -7.25], [3.076, 5.338, -7.249], [1.538, 2.67, -7.205], [4.615, 2.67, -7.205], [-0.0, -0.008, -5.348], [3.076, -0.007, -5.348], [1.538, 2.666, -5.326], [0.0, 5.331, -5.352], [4.615, 2.667, -5.326], [3.076, 5.332, -5.352], [1.538, 7.995, -5.361], [4.615, 7.995, -5.361], [4.614, 9.763, -4.722], [1.538, 9.763, -4.722], [6.153, 1.769, -4.715], [4.615, 4.445, -4.718], [3.077, 1.77, -4.715], [1.539, 4.445, -4.718], [6.153, 7.109, -4.728], [3.077, 7.11, -4.728], [4.615, 9.77, -2.831], [1.538, 9.77, -2.831], [6.153, 1.776, -2.831], [4.615, 4.441, -2.831], [3.077, 1.776, -2.831], [1.538, 4.441, -2.831], [6.153, 7.105, -2.831], [3.077, 7.105, -2.831], [3.077, 8.882, -2.204], [6.153, 8.882, -2.204], [4.615, 0.888, -2.204], [3.077, 3.553, -2.204], [1.538, 0.888, -2.204], [6.153, 3.553, -2.204], [4.615, 6.217, -2.204], [1.538, 6.217, -2.204], [3.077, 8.882, -0.317], [6.153, 8.882, -0.317], [4.615, 0.888, -0.317], [3.077, 3.553, -0.317], [1.538, 0.888, -0.317], [6.153, 3.553, -0.317], [4.615, 6.217, -0.317], [1.538, 6.217, -0.317], [0.0, 0.0, 0.314], [3.077, 0.0, 0.314], [1.538, 2.664, 0.314], [0.0, 5.329, 0.314], [4.615, 2.664, 0.314], [3.077, 5.329, 0.314], [1.538, 7.993, 0.314], [4.615, 7.993, 0.314], [0.0, 0.0, 2.206], [3.077, 0.0, 2.206], [1.538, 2.664, 2.206], [0.0, 5.329, 2.206], [4.615, 2.664, 2.206], [3.077, 5.329, 2.206], [1.538, 7.993, 2.206], [4.615, 7.993, 2.206], [3.077, 8.882, 2.831], [6.153, 8.882, 2.831], [4.615, 0.888, 2.831], [3.077, 3.553, 2.831], [1.538, 0.888, 2.831], [6.153, 3.553, 2.831], [4.615, 6.217, 2.831], [1.538, 6.217, 2.831], [3.077, 8.885, 4.72], [6.153, 8.882, 4.72], [4.614, 0.894, 4.726], [3.077, 3.552, 4.729], [1.539, 0.894, 4.727], [6.154, 3.549, 4.729], [4.614, 6.213, 4.714], [1.539, 6.212, 4.714], [4.616, 9.778, 5.346], [1.538, 9.778, 5.346], [6.154, 1.779, 5.369], [4.616, 4.44, 5.361], [3.077, 1.781, 5.369], [1.538, 4.439, 5.36], [6.154, 7.099, 5.332], [3.077, 7.102, 5.332], [0.002, 7.097, 7.21], [3.077, 7.1, 7.21], [4.615, 9.781, 7.24], [1.54, 9.783, 7.24], [4.615, 4.44, 7.257], [1.54, 4.442, 7.257], [0.002, 1.784, 7.273], [3.077, 1.787, 7.273], [1.539, 7.992, 7.817], [4.617, 7.99, 7.817], [0.001, 5.329, 7.886], [3.078, 5.332, 7.886], [3.078, 0.012, 7.886], [0.001, 0.009, 7.886], [4.617, 2.674, 7.927], [1.538, 2.675, 7.927], [4.617, 7.983, 9.69], [1.54, 7.983, 9.69], [0.002, 5.344, 9.797], [3.079, 5.344, 9.798], [3.078, 10.654, 9.797], [0.002, 10.654, 9.797], [4.616, 2.68, 9.84], [1.54, 2.68, 9.84], [3.078, 7.135, 10.337], [0.002, 7.135, 10.337], [1.54, 9.721, 10.343], [4.616, 9.721, 10.343], [1.54, 4.469, 10.47], [4.617, 4.469, 10.47], [3.078, 1.787, 10.514], [0.001, 1.787, 10.514], [3.079, 10.538, 12.238], [0.002, 10.538, 12.238], [3.082, 7.459, 12.961], [0.005, 7.459, 12.961], [1.543, 4.709, 13.141], [4.62, 4.709, 13.141], [1.542, 1.826, 13.635], [4.619, 1.826, 13.635], [1.544, 9.527, 14.639], [4.62, 9.527, 14.639], [0.005, 3.61, 15.533], [3.081, 3.61, 15.533], [1.546, 6.435, 15.746], [4.622, 6.435, 15.746], [1.541, 1.236, 16.778], [4.617, 1.236, 16.778], [0.007, 9.084, 17.137], [3.084, 9.084, 17.137], [1.547, 4.093, 18.058], [4.624, 4.093, 18.058], [1.544, 7.147, 18.726], [4.621, 7.147, 18.726], [1.549, 10.274, 19.384], [4.626, 10.274, 19.384], [0.008, 5.229, 20.37], [3.084, 5.229, 20.37], [1.544, 2.446, 20.593], [4.62, 2.446, 20.593], [1.548, 7.918, 21.658], [4.624, 7.918, 21.658], [0.009, 10.67, 21.922], [3.086, 10.67, 21.922]]}}], "run_times": ["structure search with the learned potential PET-MAD (186 atoms): 1,518 s on 16 vCPUs (AMD EPYC).", "r²SCAN relaxation in our DFT code (186 atoms): 134 s on 16 vCPUs (AMD EPYC).", "r²SCAN single point in our DFT code (186 atoms): 579 s on 16 vCPUs (AMD EPYC)."]}